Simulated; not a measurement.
{"formula": "Mg2CoRhAs2", "space_group": "Ibam", "property": "altermagnetism and spin splitting", "method": {"name": "r²SCAN", "program": "dft", "known_error": "Its classing of a given order agreed with a second analysis for all 137 antiferromagnets in our tests, so it is as sure as the calculated order and structure."}, "notes": ["The remaining notes are on the crystal's structure and ground state.", "r²SCAN puts the magnetic metals Cr, Fe and Co too low in energy beside many of their compounds, so one that has been made can seem unstable, most of all where that element is among its competing phases.", "r²SCAN can give a metal moments that are too large, or that the real one lacks, and can choose the wrong order."], "structure": {"cell": {"a": 5.713, "b": 12.037, "c": 5.66}, "sites": [["Mg", "8j", 0.2393, 0.3439, 0], ["Co", "4a", 0, 0, 0.25], ["Rh", "4b", 0.5, 0, 0.25], ["As", "8j", 0.2246, 0.1205, 0]], "relaxed_in": "r²SCAN", "starting_structure": "a calculated one from the Alexandria database"}, "values": {"is_altermagnet": false, "largest_spin_moment_within_a_sphere_μB": 1.31}, "ground_state": {"method": "r²SCAN", "program": "dft", "energy_above_hull_meV_per_atom": 102, "magnetic_order": "antiferromagnetic"}, "notes_on_the_results": {"notes": ["In the calculated order, spins are parallel out to 5.66 Å, and opposed in all of the Co–Co pairs at 5.71 Å and in all at 6.38 Å. The real crystal's pattern can be another.", "It isn't an altermagnet, since a translation takes one spin's atoms to the other's, which makes the two spins' bands the same at every k-point. None of the orders that were searched is one."]}}